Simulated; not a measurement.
{"series": "Knocking Cl, kicked with any ligands of its own, off bare Si(100), with buckled dimers (p(2×2)), along the normal, after a modification (added Cl)", "what_changes": "the coverage, and with it the site", "about": "These values are gathered from the members' own records, and the series may have further members that aren't given here. A pair of members is compared in the methods that have both. The methods disagree on it if two put it in opposite orders, each by more than any stated margin, and it's otherwise too close to tell if one is within that margin. Signs are counted likewise. A percentage is null where the mean size is within the margin. Agreement between methods doesn't show that they're right.", "quantities": [{"quantity": "the least kick that takes it off, in eV", "methods_and_checks": ["Molecular dynamics in r²SCAN in VASP, on few k-points, with each threshold found to within 3%. Where surfaces are compared, each has one site, chosen for its few bonds to the host, and beside a foreign atom if any is. It needn't be the easiest site. A group's atoms all get the same velocity, and the threshold for a recoil of just one of them could be quite different. A sample was searched again in other functionals. Three thresholds in r²SCAN were checked against electron-beam damage. A threshold's largest part is the energy to free an atom, which was checked by 24 elements' cohesive energies, without zero-point or spin–orbit terms. In r²SCAN those are a mean of 0.36 eV (6%) off, and the differences between elements 0.51 eV (25%), of which 94% have the right sign. The three thresholds meet the marks that were set beforehand, but those differences miss theirs, of 20%, so a comparison between elemental solids is rough."], "members": [{"member": "2 in the cell, or 1.7 per nm²: Cl from atom 72, with 1 bond to Si", "r²SCAN": 5.02}, {"member": "4 in the cell, or 3.4 per nm²: Cl from atom 72, with 1 bond to Si", "r²SCAN": 5.05}, {"member": "6 in the cell, or 5.1 per nm²: Cl from atom 74, with 1 bond to Si", "r²SCAN": 5.1}, {"member": "8 in the cell, or 6.8 per nm²: Cl from atom 72, with 1 bond to Si", "r²SCAN": 5.02}, {"member": "10 in the cell, or 8.5 per nm²: Cl from atom 76, with 1 bond to Si", "note": "Cl₃Si leaves. Its own record lists doubts.", "r²SCAN": 4.3}, {"member": "12 in the cell, or 10.2 per nm²: Cl from atom 80, with 1 bond to Si", "note": "Cl₃Si leaves. Its own record lists doubts.", "r²SCAN": 3.67}, {"member": "16 in the cell, or 13.5 per nm²: Cl from atom 86, with 1 bond to Si", "r²SCAN": 5.6}]}, {"quantity": "the frozen removal energy, in eV", "methods_and_checks": ["In VASP, on few k-points. The energy to take the kicked atoms far away with every atom frozen, theirs and the slab's, as single points on the r²SCAN structure. The slab and the free atoms are each neutral, and each the lowest that a few starting spins led to. The other methods start from r²SCAN's electronic states, and only rVV10 has long-range dispersion. Nothing relaxes, so it's more than a desorption energy. It can't be measured."], "members": [{"member": "2 in the cell, or 1.7 per nm²: Cl from atom 72, with 1 bond to Si", "r²SCAN": 4.09, "r²SCAN+rVV10": 4.18, "PBEsol": 4.35, "RPBE": 3.86, "HSE06": 4.12}, {"member": "4 in the cell, or 3.4 per nm²: Cl from atom 72, with 1 bond to Si", "r²SCAN": 4.07, "r²SCAN+rVV10": 4.17, "PBEsol": 4.33, "RPBE": 3.82, "HSE06": 4.09}, {"member": "6 in the cell, or 5.1 per nm²: Cl from atom 74, with 1 bond to Si", "r²SCAN": 4.07, "r²SCAN+rVV10": 4.18, "PBEsol": 4.33, "RPBE": 3.8, "HSE06": 4.07}, {"member": "8 in the cell, or 6.8 per nm²: Cl from atom 72, with 1 bond to Si", "r²SCAN": 4.07, "r²SCAN+rVV10": 4.19, "PBEsol": 4.33, "RPBE": 3.78, "HSE06": 4.06}, {"member": "10 in the cell, or 8.5 per nm²: Cl from atom 76, with 1 bond to Si", "note": "Its own record lists doubts.", "r²SCAN": 4.36, "r²SCAN+rVV10": 4.46, "PBEsol": 4.62, "RPBE": 4.03, "HSE06": 4.35}, {"member": "12 in the cell, or 10.2 per nm²: Cl from atom 80, with 1 bond to Si", "note": "Its own record lists doubts.", "r²SCAN": 4.32, "r²SCAN+rVV10": 4.43, "PBEsol": 4.58, "RPBE": 3.96, "HSE06": 4.3}, {"member": "16 in the cell, or 13.5 per nm²: Cl from atom 86, with 1 bond to Si", "r²SCAN": 4.35, "r²SCAN+rVV10": 4.43, "PBEsol": 4.61, "RPBE": 4.05, "HSE06": 4.34}], "agreement": {"margin": 0.1, "all methods": {"on_each_member's_sign": {"agree": 7, "disagree": 0}, "on_each_pair's_order": {"agree": 11, "disagree": 0, "too_close_to_tell": 10}}, "r²SCAN+rVV10 against r²SCAN": {"on_each_member's_sign": {"agree": 7, "disagree": 0}, "on_each_pair's_order": {"agree": 12, "disagree": 0, "too_close_to_tell": 9}, "mean_difference": 0.101, "mean_absolute_difference_as_percent_of_the_mean_size": 2.4, "mean_absolute_difference_in_changes_between_members_as_percent_of_their_mean_size": 10.1}, "PBEsol against r²SCAN": {"on_each_member's_sign": {"agree": 7, "disagree": 0}, "on_each_pair's_order": {"agree": 12, "disagree": 0, "too_close_to_tell": 9}, "mean_difference": 0.26, "mean_absolute_difference_as_percent_of_the_mean_size": 6.2, "mean_absolute_difference_in_changes_between_members_as_percent_of_their_mean_size": 0.0}, "RPBE against r²SCAN": {"on_each_member's_sign": {"agree": 7, "disagree": 0}, "on_each_pair's_order": {"agree": 11, "disagree": 0, "too_close_to_tell": 10}, "mean_difference": -0.29, "mean_absolute_difference_as_percent_of_the_mean_size": 6.9, "mean_absolute_difference_in_changes_between_members_as_percent_of_their_mean_size": 34.5}, "HSE06 against r²SCAN": {"on_each_member's_sign": {"agree": 7, "disagree": 0}, "on_each_pair's_order": {"agree": 12, "disagree": 0, "too_close_to_tell": 9}, "mean_difference": 0.0, "mean_absolute_difference_as_percent_of_the_mean_size": 0.3, "mean_absolute_difference_in_changes_between_members_as_percent_of_their_mean_size": 13.1}}}]}